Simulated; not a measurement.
{"material": "LaRh2B2C", "space_group": "I4/mmm (139)", "method": "Plane-wave PAW DFT in our DFT code, on a perfect, fully ordered crystal, which may really be disordered, or stable only at another pressure or temperature. The main method, r²SCAN, relaxed it at 0 K within its space group, and searched its primitive cell for a lower electronic or magnetic state. Its Fermi surface is in r²SCAN, PBEsol, LAK (the meta-GGA of Lebeda, Aschebrock and Kümmel), HSE06 and r²SCAN with spin–orbit coupling, all from that structure and any moments, with no further search. Spin–orbit coupling is left out unless it's named. The interpolated bands were cut into sheets at a row of energies, for a thermal mean at 295 K, and Chambers's formula was summed over the electrons' semiclassical orbits on them, without magnetic breakdown. Except in any section on phonons, the scattering isn't calculated. Every state is assumed to have either the same mean free path λ or the same relaxation time, whose size then cancels from the weak-field Hall coefficient.", "definitions": "The Hall tensor R is that of E = (R B) × J, and is negative for electrons. Its mean is a third of its trace. The Hall density is 1/|eR|, from that mean, and counts the carriers only for a single round pocket. ρλ is the resistivity times an equal path, and its mean is that of the mean conductivity. The Hall mobility is the size of the mean R over the mean resistivity, so in an anisotropic metal it mixes directions. It's left out where the anisotropy is extreme, or puts it above the mobility for every choice of axes. The ballistic conductance is per area of the named plane. x lies along a, y in the plane of a and b, and z at right angles to both.", "tests": "Our tests, as shares of a Hall tensor's largest component (or of 0.5e-10 m³/C, if that is more), for assumed scattering: in the main method, finer meshes and sheets moved about 4,000 metals' tensors at 0 K by a median 0.3%, about one in 100 by over 10%, and the worst by 56%. Our own sum over the triangles stands in for the orbits where the usual sheets failed, where ρλ differs over tenfold between directions, or where the tensors at 0 and 295 K lie very far apart. In PBEsol, VASP with BoltzTraP2 repeated 131 cells of up to 8 atoms within a median 2.5% for equal paths and 5% for equal times, though a tenth were over about 20% off, and the worst 73%. The finer settings moved the mean transverse magnetoresistance at 100 T nm by a median 0.3% of itself and up to 20%, where it's over 0.001%. HSE06's k-mesh is twice as coarse as the others', and neither it nor the phonons' meshes were tested.", "lab_check": "Our Hall coefficients missed their lab check, which was fixed beforehand for equal paths. In 15 nonmagnetic compounds at room temperature, two of them silicides and none an aluminide, the main method's differed from the measured ones by a median 59%, with one sign wrong, and 5 of 14 elements' signs were wrong too. For equal times the compounds' differed by 57%, with no sign wrong. With the phonons' own scattering they differed by 39%, with no sign wrong, in the 14 that gave a value. Most of the measurements are of films or were read off figures, and three doubtful ones were left out. Other studies of three of our worst misses, which we looked for only afterwards, differ from those used by up to tenfold and lie nearer to ours, so these figures may overstate our errors up to twofold.", "series": ["Crystals in I4/mmm with 2 B, 1 C, 1 La and 2 X in the primitive cell: Hall coefficients"], "doubts": ["Some of these results are doubtful; see the notes after them."], "with_the_phonons'_scattering": "Its phonons weren't calculated, so its stability is unchecked too.", "Hall_coefficient_at_295_K_for_assumed_scattering_1e-10_m3_C": {"r²SCAN": {"equal_mean_free_paths": {"field along a": 1.71, "field along c": 2.39, "mean": 1.93}, "equal_relaxation_times": {"field along a": 0.504, "field along c": 1.64, "mean": 0.882}}, "PBEsol": {"equal_mean_free_paths": {"field along a": 1.83, "field along c": 2.86, "mean": 2.17}, "equal_relaxation_times": {"field along a": 0.807, "field along c": 1.36, "mean": 0.993}}, "LAK": {"equal_mean_free_paths": {"field along a": 1.62, "field along c": 2.44, "mean": 1.89}, "equal_relaxation_times": {"field along a": 0.185, "field along c": 1.83, "mean": 0.734}}, "HSE06": {"equal_mean_free_paths": {"field along a": 1.48, "field along c": 2.65, "mean": 1.87}, "equal_relaxation_times": {"field along a": 0.722, "field along c": 1.93, "mean": 1.13}}, "r²SCAN with spin–orbit coupling": {"equal_mean_free_paths": {"field along a": 1.98, "field along c": 2.52, "mean": 2.16}, "equal_relaxation_times": {"field along a": 0.822, "field along c": 1.61, "mean": 1.08}}}, "its_mean_for_equal_paths": {"sign": "All 5 methods with a value have it positive, though they share that assumption.", "range_across_methods_1e-10_m3_C": 0.3, "as_percent_of_their_mean_size": 15.0}, "from_that_mean": {"r²SCAN": {"sign": "as of holes", "Hall_density_1e22_per_cm3": 3.23, "Hall_density_per_atom": 0.418, "Hall_mobility_for_each_nm_of_path_cm2_V_s": 1.33}, "PBEsol": {"sign": "as of holes", "Hall_density_1e22_per_cm3": 2.87, "Hall_density_per_atom": 0.372, "Hall_mobility_for_each_nm_of_path_cm2_V_s": 1.58}, "LAK": {"sign": "as of holes", "Hall_density_1e22_per_cm3": 3.3, "Hall_density_per_atom": 0.428, "Hall_mobility_for_each_nm_of_path_cm2_V_s": 1.27}, "HSE06": {"sign": "as of holes", "Hall_density_1e22_per_cm3": 3.33, "Hall_density_per_atom": 0.432, "Hall_mobility_for_each_nm_of_path_cm2_V_s": 1.25}, "r²SCAN with spin–orbit coupling": {"sign": "as of holes", "Hall_density_1e22_per_cm3": 2.89, "Hall_density_per_atom": 0.375, "Hall_mobility_for_each_nm_of_path_cm2_V_s": 1.47}}, "by_band_in_r²SCAN_for_equal_paths": {"about": "The bands near the Fermi level, upwards in energy, but for those with next to no part. Two that a screw axis sticks together on a face of the zone count as one.", "bands": [{"percent_of_the_conductivity": 0.3, "part_of_the_mean_Hall_coefficient_1e-10_m3_C": 0.038}, {"percent_of_the_conductivity": 34.9, "part_of_the_mean_Hall_coefficient_1e-10_m3_C": 1.79}, {"percent_of_the_conductivity": 62.2, "part_of_the_mean_Hall_coefficient_1e-10_m3_C": 1.16}, {"percent_of_the_conductivity": 2.5, "part_of_the_mean_Hall_coefficient_1e-10_m3_C": -1.06}]}, "magnetoresistance": {"about": "The rise of the resistivity in a field, in % and to no finer than 0.001, for equal paths. It depends only on the field times the path. A mean is over fields and currents along x, y and z. These values have no lab check.", "transverse_mean": {"r²SCAN": {"100 T nm": 0.98, "1000 T nm": 28.0}, "PBEsol": {"100 T nm": 1.0, "1000 T nm": 27.0}, "LAK": {"100 T nm": 1.0, "1000 T nm": 29.0}, "HSE06": {"100 T nm": 1.1, "1000 T nm": 28.0}, "r²SCAN with spin–orbit coupling": {"100 T nm": 0.83, "1000 T nm": 27.0}}, "longitudinal_mean": {"r²SCAN": {"100 T nm": 0.21, "1000 T nm": 7.1}, "PBEsol": {"100 T nm": 0.24, "1000 T nm": 7.2}, "LAK": {"100 T nm": 0.22, "1000 T nm": 7.2}, "HSE06": {"100 T nm": 0.22, "1000 T nm": 7.0}, "r²SCAN with spin–orbit coupling": {"100 T nm": 0.17, "1000 T nm": 6.7}}, "in_r²SCAN_at_100_T_nm": {"field along x": {"current along x": 0.24, "current along y": 0.53, "current along z": 1.8}, "field along y": {"current along x": 0.53, "current along y": 0.24, "current along z": 1.8}, "field along z": {"current along x": 0.64, "current along y": 0.64, "current along z": 0.17}}}, "Fermi_surface": {"r²SCAN": {"rho_lambda_1e-16_ohm_m2": {"along a": 12.6, "along c": 20.8, "mean": 14.5}, "mean_speed_1e5_m_s": 5.87, "ballistic_conductance_1e15_S_m2": {"(001)": 0.428, "(100)": 0.575, "(110)": 0.556, "(101)": 0.553, "(111)": 0.549}}, "PBEsol": {"rho_lambda_1e-16_ohm_m2": {"along a": 12.2, "along c": 18.1, "mean": 13.7}, "mean_speed_1e5_m_s": 5.38, "ballistic_conductance_1e15_S_m2": {"(001)": 0.473, "(100)": 0.601, "(110)": 0.577, "(101)": 0.579, "(111)": 0.571}}, "LAK": {"rho_lambda_1e-16_ohm_m2": {"along a": 12.8, "along c": 22.3, "mean": 14.9}, "mean_speed_1e5_m_s": 5.96, "ballistic_conductance_1e15_S_m2": {"(001)": 0.407, "(100)": 0.559, "(110)": 0.546, "(101)": 0.538, "(111)": 0.538}}, "HSE06": {"rho_lambda_1e-16_ohm_m2": {"along a": 13.3, "along c": 20.1, "mean": 15.0}, "mean_speed_1e5_m_s": 7.12, "ballistic_conductance_1e15_S_m2": {"(001)": 0.436, "(100)": 0.544, "(110)": 0.538, "(101)": 0.525, "(111)": 0.532}}, "r²SCAN with spin–orbit coupling": {"rho_lambda_1e-16_ohm_m2": {"along a": 12.6, "along c": 21.8, "mean": 14.7}, "mean_speed_1e5_m_s": 5.72, "ballistic_conductance_1e15_S_m2": {"(001)": 0.419, "(100)": 0.569, "(110)": 0.555, "(101)": 0.547, "(111)": 0.546}}}, "at_0_K": {"Hall_coefficient_1e-10_m3_C": {"r²SCAN": {"equal_mean_free_paths": {"field along a": 1.69, "field along c": 2.25, "mean": 1.88}, "equal_relaxation_times": {"field along a": 0.491, "field along c": 1.64, "mean": 0.872}}}, "largest_change_of_a_component_with_finer_meshes_and_sheets_in_r²SCAN": {"equal_mean_free_paths": {"1e-10_m3_C": 0.002, "percent_of_the_largest_component": 0.1}, "equal_relaxation_times": {"1e-10_m3_C": 0.002, "percent_of_the_largest_component": 0.2}}}, "copper_calculated_likewise": {"Hall_coefficient_at_295_K_1e-10_m3_C": {"with_the_phonons'_scattering": {"r²SCAN": -0.399, "PBEsol": -0.389, "RPBE": -0.477}, "equal_mean_free_paths": {"r²SCAN": -0.357, "PBEsol": -0.358, "LAK": -0.35, "HSE06": -0.375}, "equal_relaxation_times": {"r²SCAN": -0.452, "PBEsol": -0.453, "LAK": -0.444, "HSE06": -0.472}}, "transverse_magnetoresistance_at_100_T_nm_percent": {"r²SCAN": 0.027, "PBEsol": 0.027, "LAK": 0.027, "HSE06": 0.028}}, "structure_in_r²SCAN": {"conventional_cell": {"lengths_A": [3.8849, 3.8849, 10.3078], "angles_deg": [90.0, 90.0, 90.0]}, "primitive_vectors_A": [[-1.9424, 1.9424, 5.1539], [1.9424, -1.9424, 5.1539], [1.9424, 1.9424, -5.1539]], "fractional_sites": [["La", 0.0, 0.0, 0.0], ["Rh", 0.75, 0.25, 0.5], ["Rh", 0.25, 0.75, 0.5], ["B", 0.3544, 0.3544, 0.0], ["B", 0.6456, 0.6456, 0.0], ["C", 0.5, 0.5, 0.0]]}, "notes_on_the_results": {"doubts": ["In HSE06 the program warned of a possible lower state, with a gap or unpaired spins, though true metals can get that warning too. None was searched for."]}, "run_times": ["r²SCAN relaxation of the crystal, with a search for lower electronic states, in our DFT code (6 atoms): 218 s on 32 vCPUs (AMD EPYC).", "r²SCAN Fermi sheets at 295 K, with their orbits in a magnetic field, in our DFT code (6 atoms): 686 s on 16 vCPUs (Intel Xeon).", "r²SCAN Fermi sheets at 0 K, with their orbits in a magnetic field, in our DFT code, 2 runs (6 atoms): 34 to 48 s each on 16 vCPUs (AMD EPYC, Intel Xeon).", "PBEsol Fermi sheets at 295 K, with their orbits in a magnetic field, in our DFT code (6 atoms): 350 s on 16 vCPUs (Intel Xeon).", "LAK Fermi sheets at 295 K, with their orbits in a magnetic field, in our DFT code (6 atoms): 286 s on 16 vCPUs (Intel Xeon).", "HSE06 Fermi sheets at 295 K, with their orbits in a magnetic field, in our DFT code (6 atoms): 104 s on 16 vCPUs (AMD EPYC).", "r²SCAN with spin–orbit coupling Fermi sheets at 295 K, with their orbits in a magnetic field, in our DFT code (6 atoms): 770 s on 16 vCPUs (Intel Xeon)."]}